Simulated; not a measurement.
{"formula": "Tl2CdF8", "space_group": "C2/m", "property": "Bader charges", "method": {"name": "r²SCAN, with Bader's analysis of the density", "program": "our DFT code", "known_error": "In our tests on over 100 crystals, our DFT code's and VASP's mean charges of an element differed by 0.01 e in the median, and by about 0.3 e at most, in perchlorates, where our DFT code's match a calculation with all the electrons."}, "notes": ["A Bader charge is not an oxidation state: in a salt it's usually smaller, and in an alloy it also counts how the atoms share the space.", "Our own script averages the atoms' charges, and gives any maximum of the density on a bond between two like atoms of a non-metal or metalloid to those atoms.", "The values leave out spin–orbit coupling.", "The remaining notes are on the crystal's structure and ground state.", "The gap of a halide in r²SCAN is typically 25 to 35% too narrow, by our tests."], "values": {"mean_charges_e": {"Tl": 1.98, "Cd": 1.57, "F": -0.69}, "mean_basin_volumes_Å3": {"Tl": 14.6, "Cd": 14.7, "F": 15.3}}, "structure": {"cell": {"a": 9.32, "b": 6.939, "c": 5.32, "beta": 104.42}, "sites": [["Tl", "4i", 0.3221, 0, 0.5624], ["Cd", "2a", 0, 0, 0], ["F", "4i", 0.1634, 0, 0.7794], ["F", "4i", 0.4353, 0, 0.2505], ["F", "8j", 0.1478, 0.195, 0.2923]], "relaxed_in": "r²SCAN", "starting_structure": "a calculated one from the Alexandria database"}, "ground_state": {"method": "r²SCAN", "program": "our DFT code", "energy_above_hull_meV_per_atom": 33, "magnetic_order": "none"}, "run_times": {"this_property": ["Our DFT code, r²SCAN single point with Bader charges (11 atoms, 245 k-points): 31 s on 4 vCPUs (Intel Xeon)."]}}